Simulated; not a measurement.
{"formula": "FeHfCl6", "space_group": "C2/c", "property": "dielectric response", "method": {"name": "r²SCAN+U+rVV10 (U = 2.5 eV on Fe) finite displacements for the vibrations and the Born charges, by forces and Berry phases, and HSE06 perturbation theory for the electronic permittivity, at 0 K, in its magnetic order", "program": "dft", "known_error": "In our tests of this method on magnetic insulators in which HSE06 gave a value, most of them with a U, the electronic permittivity was typically 5% from the measured one (12 crystals, whose mean errors reached 10%), and the static one typically 7% (15, many measured at room temperature, whose mean errors reached 21%), but no tested crystal was made of layers or chains."}, "notes": ["The indices and the reflectance, at normal incidence, hold well below the gap and above the vibrations, and the polarisability is by Clausius and Mossotti's relation. A single permittivity is a mean over directions, and the single index and the reflectance follow from the mean electronic permittivity. The principal indices are listed lowest first, and the birefringence is their spread.", "Tensors have x along a and y in the plane of a and b, and a Born tensor is that of the atom at its site's listed position, with a row for each direction of the field. An element's sites are numbered in the structure's order.", "The listed frequencies are harmonic, at Γ and transverse, with each degenerate set given once, and a negative one is imaginary. Stability away from Γ wasn't calculated.", "The values leave out spin–orbit coupling.", "The remaining notes are on the crystal's structure and ground state.", "The crystal's structure is within 0.1 Å of space group P-31c.", "In our tests on five chlorides and bromides, the gap in r²SCAN with a U was up to 1.5 eV too narrow.", "r²SCAN+U+rVV10 can choose the wrong magnetic order, or give one to a crystal that really has none.", "With a U, an order of the d orbitals can distort a crystal far more than it really does."], "caution": "Some of these results are doubtful; see the notes after them.", "values": {"static_permittivity": null, "electronic_permittivity": 3.26, "ionic_permittivity": null, "refractive_index": 1.8, "principal_refractive_indices": [1.714, 1.838, 1.858], "birefringence": 0.144, "reflectance_below_the_gap": 0.082, "electronic_polarisability_Å3_per_formula_unit": 20.3, "static_permittivity_tensor": null, "electronic_permittivity_tensor": [[3.45, 0, 0.02], [0, 3.38, 0], [0.02, 0, 2.94]], "born_charges_e": [{"site": "Fe", "mean": 1.93, "tensor": [[1.91, 0, 0.12], [0, 2.53, 0], [0.1, 0, 1.35]]}, {"site": "Hf", "mean": 4.8, "tensor": [[5.92, 0, 0], [0, 5.0, 0], [0.03, 0, 3.48]]}, {"site": "Cl1", "mean": -1.11, "tensor": [[-0.7, 0.66, -0.32], [0.2, -1.82, 0.29], [-0.32, 0.28, -0.81]]}, {"site": "Cl2", "mean": -1.07, "tensor": [[-1.21, -0.49, -0.02], [-0.62, -1.18, -0.43], [-0.13, -0.44, -0.81]]}, {"site": "Cl3", "mean": -1.19, "tensor": [[-2.0, -0.57, 0.28], [-0.34, -0.77, -0.12], [0.39, -0.13, -0.8]]}], "infrared_active_frequencies_cm-1": [-158, 78, 90, 91, 101, 118, 128, 132, 139, 148, 164, 209, 222, 225, 239, 256, 275, 293, 297, 301, 329], "permittivity_that_each_adds": null, "other_optical_frequencies_cm-1": [-156, 24, 24, 48, 80, 88, 88, 102, 116, 131, 132, 142, 150, 168, 210, 222, 228, 243, 256, 273, 294, 295, 330, 332], "highest_polar_longitudinal_frequency_cm-1": 331}, "structure": {"cell": {"a": 6.262, "b": 10.839, "c": 11.688, "beta": 90.21}, "sites": [["Fe", "4e", 0, 0.0005, 0.25], ["Hf", "4e", 0, 0.3363, 0.25], ["Cl", "8f", 0.1467, 0.1691, 0.3695], ["Cl", "8f", 0.1721, 0.4893, 0.3724], ["Cl", "8f", 0.1773, 0.1581, 0.8695]], "relaxed_in": "r²SCAN+U+rVV10 (U = 2.5 eV on Fe)", "starting_structure": "a measured one from the Crystallography Open Database"}, "ground_state": {"method": "r²SCAN+U+rVV10", "program": "dft", "energy_above_hull_meV_per_atom": 0, "magnetic_order": "antiferromagnetic", "kind_of_order_is_decided_in_this_method": false}, "notes_on_the_results": {"notes": ["Perturbation theory here doesn't take r²SCAN with spin, so the electronic permittivity is HSE06's, on the same structure. The field's k-mesh was a little too coarse. So HSE06's response is corrected by half of the change that PBEsol+U shows from that mesh to a converged one, since HSE06's electronic permittivity changed by about that share in our tests. Uncorrected, the mean electronic permittivity is 3.23.", "Light that passes straight through the layers has indices of 1.838 and 1.857, which differ by 0.020.", "The static permittivity is too unsure to count as a result. A vibration at Γ is imaginary, at 158i cm⁻¹, so in r²SCAN+U+rVV10 the crystal would distort, unless zero-point motion or heat holds it. The ions' response holds only at a minimum. Moving the atoms along the vibration at 158i cm⁻¹ would lower the space group to Cc. From the electrons and the real vibrations alone, the static permittivity would be 7.58 along b, and from 3.81 to 7.04 in the plane of a and c, with a mean of 6.14. That leaves out a polar vibration that came out imaginary or at zero, so a real crystal's value may be far higher for a field along that vibration's dipole.", "The lowest optical vibration's kinetic energy is 59% Cl, 22% Hf and 19% Fe, and the highest one's 100% Cl.", "By site, the lowest vibration's kinetic energy is 29% Cl3, 26% Cl1, 22% Hf and 19% Fe.", "The structure's symmetry forbids piezoelectricity.", "For comparison, the crystal was relaxed again and calculated wholly in PBEsol, with a U of 3.5 eV on Fe, without dispersion forces. Its volume there is 8.5% larger. Its gap on the k-mesh is then 2.89 eV. That gives a mean electronic permittivity of 3.28 and no firm static one, with the lowest vibration at 43i cm⁻¹. That relaxation, and any run in PBEsol with phonons or Berry phases, count in this record's times, but not in its values.", "The remaining notes are on the crystal's structure and ground state.", "The crystal's relaxation began in space group P-31c with 16 atoms in the primitive cell, and didn't keep that symmetry.", "The magnetic order is undecided, since the lowest states are too close to rank with confidence."]}, "run_times": {"this_property": ["r²SCAN+U+rVV10 finite-difference Γ-point phonons with their ground state (16 atoms, 24 k-points, spin-polarised): 27 min on 16 vCPUs (Intel Xeon).", "r²SCAN+U+rVV10 single point with Berry-phase polarisation, 25 runs (16 atoms, 32 k-points, spin-polarised): 18 to 78 s each on 16 vCPUs, summing to 15 min.", "HSE06 single point (16 atoms, 8 k-points, spin-polarised): 3.6 min on 16 vCPUs (AMD EPYC).", "HSE06 DFPT permittivity and Born charges with their ground state (16 atoms, 8 k-points, spin-polarised): 29 min on 32 vCPUs (Intel Xeon).", "PBEsol+U single point, 4 runs (16 atoms, spin-polarised): from 13 s to 2.1 min (both of those: 24 k-points) on 4 vCPUs (Intel Xeon), summing to 3.1 min.", "PBEsol+U search for the lowest filling of the orbitals, 3 runs (16 atoms, spin-polarised, light settings): from 28 s (9 k-points) to 98 s (12 k-points) on 4 vCPUs (Intel Xeon), summing to 2.6 min.", "PBEsol+U single point (16 atoms, 108 k-points, spin-polarised): 30 s on 16 vCPUs (Intel Xeon).", "PBEsol+U single point, 2 runs (16 atoms, 18 k-points, spin-polarised, light settings): 14 to 19 s each on 4 vCPUs (Intel Xeon).", "PBEsol+U single point with band energies, 3 runs (16 atoms, 108 k-points, spin-polarised): from 19 s (bands at 45 k-points) to 43 s (bands at 46 k-points) on 16 vCPUs, summing to 95 s.", "PBEsol+U DFPT permittivity and Born charges with their ground state, 2 runs (16 atoms, spin-polarised): 47 s (8 k-points) and 4.8 min (42 k-points, 128-point k-mesh for the field's response in a reduced basis) on 16 vCPUs (AMD EPYC).", "PBEsol+U relaxation (16 atoms, 24 k-points, spin-polarised, 9 steps): 32 s on 16 vCPUs (AMD EPYC).", "PBEsol+U relaxation (16 atoms, 24 k-points, spin-polarised, 2 steps): 26 s on 4 vCPUs (Intel Xeon 6975P-C).", "PBEsol+U relaxation (16 atoms, 108 k-points, spin-polarised, 2 steps): 4 s on one H100 GPU.", "PBEsol+U single point with band energies, 3 runs (16 atoms, 108 k-points, spin-polarised): from 92 s (bands at 26 k-points) to 1.7 min (bands at 51 k-points) on 4 vCPUs (Intel Xeon), summing to 4.9 min.", "PBEsol+U DFPT Γ-point phonons, permittivity and Born charges with their ground state (16 atoms, 48 k-points, spin-polarised): 30 min on 16 vCPUs (AMD EPYC).", "Together these used 38 vCPU-hours and 4 s of an H100."]}}